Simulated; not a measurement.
{"formula": "Li2TiV2O6", "space_group": "P-1", "property": "magnetic ground state among collinear orders", "method": {"name": "r²SCAN+U (U = 1.4 eV on Ti and 1 eV on V)", "program": "dft", "known_error": "On oxides and halides with a U in our tests, it told rightly whether a magnet has a net moment or is an antiferromagnet in 158 of 184, missed measured ordered moments by 0.3 μB on average, and gave an order to 10 of 11 that really have none. Its competing phases and elements may have used any of our builds. Put on one zero, their energies agreed within 0.13 meV per atom in nine of ten, but about one magnetic run in fifty ended in another state."}, "notes": ["The moments are spins alone, and a site's is that within a sphere whose radius is about 0.4 of its atom's shortest bond.", "The crystal's structure is within 0.1 Å of space group C2/m.", "In our tests on oxides, the gap in r²SCAN with a U missed measured ones by 0.5 eV on average, and was about as often too wide as too narrow.", "With a U, an order of the d orbitals can distort a crystal far more than it really does."], "caution": "Some of these results are doubtful; see the notes after them.", "structure": {"cell": {"a": 2.955, "b": 5.967, "c": 6.512, "alpha": 102.8, "beta": 103.03, "gamma": 90.49}, "sites": [["Li", "2i", 0.3358, 0.1748, 0.6664], ["Ti", "1a", 0, 0, 0], ["V", "2i", 0.3315, 0.6494, 0.6762], ["O", "2i", 0.1642, 0.1024, 0.3161], ["O", "2i", 0.1766, 0.5852, 0.3566], ["O", "2i", 0.4976, 0.7833, 0.999]], "relaxed_in": "r²SCAN+U (U = 1.4 eV on Ti and 1 eV on V)", "starting_structure": "a calculated one from the Materials Project"}, "values": {"magnetic_order": "antiferromagnetic", "kind_of_order_is_decided_in_this_method": true, "net_moment_μB_per_formula_unit": 0.0, "site_moments_μB": {"V": [1.47, -1.47]}, "list_of_orders": [{"order": "the ground state's order (spins opposed in half of the V–V pairs at 2.93 Å, all at 2.97 Å, all at 4.82 Å, half at 5.12 Å and none at 5.14 Å)", "energy_meV_per_magnetic_atom": -30}, {"order": "spins opposed in half of the V–V pairs at 2.93 Å, all at 2.97 Å, none at 4.82 Å, half at 5.12 Å and none at 5.14 Å", "energy_meV_per_magnetic_atom": -30}, {"order": "spins opposed in half of the V–V pairs at 2.93 Å, all at 2.97 Å, all at 4.82 Å, half at 5.12 Å and all at 5.14 Å", "energy_meV_per_magnetic_atom": -27}, {"order": "spins opposed in half of the V–V pairs at 2.93 Å, all at 2.97 Å, none at 4.82 Å, half at 5.12 Å and all at 5.14 Å", "energy_meV_per_magnetic_atom": -27}, {"order": "spins opposed in all of the V–V pairs at 2.93 Å, none at 2.97 Å, all at 4.82 Å, all at 5.12 Å and all at 5.14 Å", "energy_meV_per_magnetic_atom": -1.7}, {"order": "parallel spins", "energy_meV_per_magnetic_atom": 0}]}, "ground_state": {"method": "r²SCAN+U", "program": "dft", "energy_above_hull_meV_per_atom": 43}, "notes_on_the_results": {"notes": ["By their coarse meshes of k-points, the list's energies can be several meV off.", "The crystal's relaxation began in space group C2/m with 11 atoms in the primitive cell, and didn't keep that symmetry.", "Learned potentials relaxed some other structures of this formula and put them higher, and DFT didn't calculate them, so one may still be lower.", "Spins are parallel out to 2.90 Å, and opposed in all of the V–V pairs at 2.95 Å. The spins form (1 −1 0) layers 1.0 to 1.7 Å apart, two up and two down.", "This is the lowest state found from 13 collinear starts. The list's distances and energies, per V, are from rougher runs with fewer k-points, on the structure relaxed from parallel spins. With the two compared states relaxed and with the full k-points, this state lies 40 meV per V below parallel spins. The list leaves out further states, from −2.9 up.", "The electrons with a U may settle in several states, and this is the lowest that a search found in this cell. The orbitals with a U have less symmetry than the starting structure, and the atoms were free to follow."]}}